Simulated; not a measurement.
{"subject": "Diffusion of one Ru adatom on one layer of pseudomorphic Ta on W(110)", "series": ["Adatoms on one layer of pseudomorphic Ta on W(110), in which the adatom changes", "Ru adatoms on W(110), with a pseudomorphic cap beneath them, in which the cap changes"], "substrate": "The cell has Ta₁₆W₄₈ and one adatom, in 10.95 × 10.95 Å at 109°, and is 22.2 Å high. It was cut from the bcc crystal (a = 3.162 Å in r²SCAN+rVV10), with close-packed rows along x, and its lowest 32 atoms are held. The added element's arrangement is a chosen model, begun on the sites that continue the metal's own stacking, and wasn't compared with others, such as mixed, clustered or misfitted ones. The clean slab was relaxed in each semilocal method, also from one random shake, which found nothing lower by over 0.02 eV. No other reconstruction was tried, whatever the real face does.", "method": {"r²SCAN+rVV10": "Plane-wave PAW in the DFT code, with a cutoff of 450 eV (the middle of a smooth one), 3 × 3 k-points centred on Γ, Gaussian smearing of 0.15 eV extrapolated to zero, and a dipole correction. Sites and saddles were run without spin, unless a test of each found a lower magnetic state. Each site and saddle is converged to 0.03 eV/Å on DFT's own forces, and each saddle's DFT curvature along its path is negative or nearly zero, unless a doubt says otherwise. Forces had an SCF tolerance of 1e-6 eV an atom, which is looser than the default. Each energy had the default, and the program's search for lower electronic states.", "PBEsol": "Converged in the same way at its own lattice constant (-0.2%), with a cutoff of 420 eV. Its points began at r²SCAN+rVV10's, and it had no search of its own for other sites or paths.", "RPBE": "Converged in the same way at its own lattice constant (+1.1%), with a cutoff of 420 eV. Its points began at r²SCAN+rVV10's, and it had no search of its own for other sites or paths.", "search": "The learned potential PET-MAD-S v1.6.0 and then PET-OMAD-S v1.0.0, corrected to this case's 9 r²SCAN+rVV10 points, proposed the structures. From 6 unlike places it found 1 site and traced 2 paths between sites, and 2 exchanges with one surface atom, of which DFT followed the lowest if it came within about 0.6 eV of the hops. Every energy here is DFT's, but which sites a saddle joins, and the stability of each point in other directions, rest on that corrected potential. An exchange that DFT didn't follow can still end far below the adatom's lowest site.", "left_out": "The energies have no zero-point or thermal part, and no spin–orbit coupling. The cell is neutral, and the surface has no defects but those named."}, "known_errors": ["No measurement on a strained, capped, alloyed or partly covered metal was compared. Against 87 measured barriers on flat faces, mostly of metals, r²SCAN+rVV10's median error is 26% (0.08 eV), more often too high than too low, which misses our mark of 20%. Between cases that share an adatom or a substrate and differ by over 0.1 eV, it has the right order in 169 of 186 pairs, with a mean error of 47% of the mean difference. The measurements have errors too, and those of different laboratories sometimes differ severalfold. On the 67 that all three have, the median errors are 25% in r²SCAN+rVV10, 26% in PBEsol and 19% in RPBE.", "Against 26 measured adsorption energies of metal atoms, nearly all on metals, r²SCAN+rVV10's median error is 26% (0.53 eV; always guessing the measured median gives 15%), and it binds too strongly in 21. That misses our mark of 10%.", "A harder search from other starts, begun on another potential, was made for 24 random cases of this sort. It changed none of 31 barriers by over 0.03 eV, and 2 more had a value in only one of the searches. Rearranged structures are only met by chance, and it met one over 0.1 eV below the usual search's lowest in 1 of those cases. In one its lowest site was 1.6 eV (20%) higher.", "In 15 random cases on flat metals, two more layers with a finer k-mesh and more vacuum changed barriers by a mean of 0.01 eV (2% of their mean size) and at most 0.03 eV, and adsorption energies by a mean of 0.04 eV (1% or less of their mean size) and at most 0.14 eV. In 1 case the larger cell gave no barrier. In one more the two cells' lowest sites were unlike structures, 2.8 eV apart.", "In 11 random cases on flat metals, a wider cell changed barriers by a mean of 0.01 eV (3% of their mean size) and at most 0.07 eV, and adsorption energies by a mean of 0.04 eV (1% of their mean size) and at most 0.11 eV. In one more the two cells' lowest sites were unlike structures, 1.1 eV apart."], "meanings": "An adsorption energy is from the clean slab and the free atom, and is negative where the atom binds. A barrier for hopping is the highest saddle on the lowest route that was found from the adatom's lowest site to a copy of it, less that site's energy. A structure counts as rearranged, and not as a site, if an atom of the slab has left its place, or if the adatom lies over 2 Å below where it would touch the slab from above (by covalent radii).", "energies_eV": {"barrier for hopping, in the easiest direction": {"r²SCAN+rVV10": 0.722, "PBEsol": 0.742, "RPBE": 0.697}, "adsorption energy": {"r²SCAN+rVV10": -6.578, "PBEsol": -7.471, "RPBE": -6.106}}, "agreement_between_methods": ["The barrier for hopping spans 0.045 eV among these 3 methods, or 6% of their mean size.", "The adsorption energy spans 1.365 eV among these 3 methods, or 20% of their mean size.", "They agree on the sign of each energy that more than one of them gives."], "rates_per_second": {"about": "At 25, 100, 250 and 400 °C, for crossing one copy of that saddle from the site that its barrier counts from, by transition-state theory with no tunnelling or recrossing. Every method takes r²SCAN+rVV10's prefactors, which treat the adatom alone, on a held slab, as a quantum harmonic oscillator. The prefactors haven't been checked against measurements, and an error of 0.1 eV in a barrier changes a rate 49-fold at 25 °C and 5.6-fold at 400 °C.", "hopping, in the easiest direction": {"prefactor": "1.9e12, 1.9e12, 1.9e12, 1.9e12 (from vibrations of 1.8, 4.3 and 7.1 THz at the site, and 4.1 and 7.1 THz across the saddle)", "r²SCAN+rVV10": "1.2e0, 3.3e2, 2.1e5, 7.3e6", "PBEsol": "5.3e-1, 1.8e2, 1.3e5, 5.2e6", "RPBE": "3.1e0, 7.2e2, 3.6e5, 1.1e7", "fastest_over_slowest": "5.8, 4.1, 2.7, 2.2"}}, "routes_in_r²SCAN+rVV10": {"barrier for hopping, in the easiest direction": "Routes of this height span the whole plane. On the corrected potential one of them has 1 move, of 2.7 Å, and advances by (-2.7, 0.0) Å."}, "sites_and_saddles_in_r²SCAN+rVV10": {"lowest site": {"place": "a long bridge (the lattice's own site)", "nearest_neighbours_A": "2 Ta at 2.42, 2 Ta at 2.80", "height_over_the_clean_slab's_outermost_atom_A": 1.81, "most_displaced_atom_of_the_slab": "Ta, by 0.09 Å", "adatom's_Bader_charge_e": -0.95, "adatom's_Hirshfeld_moment_muB": 0.0, "change_in_the_work_function_eV": -0.3, "atoms_around_the_adatom_A": "Ru 0.00 0.00 0.00; Ta 0.93 1.31 -1.82; Ta -0.92 -1.31 -1.82; Ta -1.80 1.27 -1.72; Ta 1.80 -1.27 -1.73; W 0.00 0.00 -4.08"}, "saddle of the hop": {"energy_over_the_lowest_site_eV": 0.722, "place": "a short bridge", "nearest_neighbours_A": "2 Ta at 2.37", "height_over_the_clean_slab's_outermost_atom_A": 1.86, "most_displaced_atom_of_the_slab": "Ta, by 0.12 Å", "adatom's_Bader_charge_e": -0.86, "adatom's_Hirshfeld_moment_muB": 0.0, "change_in_the_work_function_eV": -0.27, "adatom's_rough_share_of_the_motion_along_the_path": 0.96, "atoms_around_the_adatom_A": "Ru 0.00 0.00 0.00; Ta 0.49 -1.35 -1.89; Ta -0.48 1.35 -1.89; Ta -2.21 -1.24 -1.78; Ta 2.21 1.24 -1.78; Ta -3.23 1.32 -1.83; Ta 3.23 -1.31 -1.84"}}, "clean_surface": {"work_function_eV": {"r²SCAN+rVV10": 4.97, "PBEsol": 4.85, "RPBE": 4.64}, "top_layer's_d_band_centre_from_the_Fermi_level_eV": {"r²SCAN+rVV10": {"Ta": 1.08}}}, "free_atom": {"moment_muB": {"r²SCAN+rVV10": 4.0, "PBEsol": 4.0, "RPBE": 4.0}}, "run_times": ["r²SCAN+rVV10 relaxation of a bulk metal in the DFT code (1 atoms): 9 s on 8 vCPUs (AMD EPYC).", "r²SCAN+rVV10 relaxation of a clean slab (64 atoms): 888 s on 16 vCPUs (AMD EPYC).", "search for sites and paths on the learned potential PET-MAD-S v1.6.0 (65 atoms): 276 s on 8 vCPUs (AMD EPYC).", "r²SCAN+rVV10 single points that steer the search in the DFT code, 3 runs (65 atoms): 51 to 303 s each on 16 vCPUs (AMD EPYC).", "search for sites and paths on the learned potential PET-OMAD-S v1.0.0, corrected to the DFT points so far, 3 runs (65 atoms): 100 to 246 s each on 8 vCPUs (AMD EPYC).", "r²SCAN+rVV10 points that settle a minimum, and its search for lower states, in the DFT code (65 atoms): 1,552 s on 16 vCPUs (AMD EPYC 9755).", "r²SCAN+rVV10 points that settle a saddle, and its search for lower states, in the DFT code (65 atoms): 975 s on 16 vCPUs (AMD EPYC).", "r²SCAN+rVV10 single point of a clean slab, with the search for lower states, in the DFT code (64 atoms): 965 s on 16 vCPUs (AMD EPYC).", "r²SCAN+rVV10 states of a free atom in the DFT code (1 atoms): 40 s on 8 vCPUs (AMD EPYC).", "r²SCAN+rVV10 single points for the adatom's vibrations in the DFT code, 2 runs (65 atoms): 347 to 763 s each on 16 vCPUs (Intel Xeon).", "PBEsol relaxation of a bulk metal in the DFT code (1 atoms): 8 s on 8 vCPUs (AMD EPYC).", "PBEsol relaxation of a clean slab, 2 runs (64 atoms): 21 to 230 s each on 16 vCPUs (AMD EPYC).", "PBEsol single point of a clean slab, with the search for lower states, in the DFT code (64 atoms): 227 s on 16 vCPUs (AMD EPYC).", "PBEsol states of a free atom in the DFT code (1 atoms): 14 s on 8 vCPUs (AMD EPYC).", "PBEsol points that settle a minimum, and its search for lower states, in the DFT code (65 atoms): 281 s on 16 vCPUs (AMD EPYC).", "PBEsol points that settle a saddle, and its search for lower states, in the DFT code (65 atoms): 273 s on 16 vCPUs (AMD EPYC).", "RPBE relaxation of a bulk metal in the DFT code (1 atoms): 7 s on 8 vCPUs (AMD EPYC).", "RPBE relaxation of a clean slab, 2 runs (64 atoms): 22 to 255 s each on 16 vCPUs (AMD EPYC).", "RPBE single point of a clean slab, with the search for lower states, in the DFT code (64 atoms): 260 s on 16 vCPUs (AMD EPYC).", "RPBE states of a free atom in the DFT code (1 atoms): 16 s on 8 vCPUs (AMD EPYC).", "RPBE points that settle a minimum, and its search for lower states, in the DFT code (65 atoms): 472 s on 16 vCPUs (AMD EPYC).", "RPBE points that settle a saddle, and its search for lower states, in the DFT code (65 atoms): 576 s on 16 vCPUs (Intel Xeon)."]}